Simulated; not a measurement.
{"material": "amorphous C₆₀H₂₆N₇Si₇ at 2.591 g/cm³", "family": "covalent amorphous films", "design": {"base": "C", "second": "H", "second_percent": 26, "third": "Si", "third_percent": 7, "fourth": "N", "fourth_percent": 7, "packing": 92}, "nominal_atomic_percent": {"C": 60.0, "H": 26.0, "N": 7.0, "Si": 7.0}, "method": "One cell of this glass, which learned potentials quenched from the melt and DFT then relaxed. One cell's values scatter about the glass's. Springs hindered gas molecules from forming while it was hot, and where there is Si they also hinder any O from bonding to C or H. The density is an input. So fast a quench leaves far more dangling bonds than a real film has, and the composition may really crystallise or unmix. VASP then calculated the cells in r²SCAN+rVV10 at one k-point, without spin. A cell counts as relaxed if no force is over 0.15 eV/Å. A learned potential proposes how the ions follow a strain or a field, and directions in which it slides are pinned. That can leave one cell's modulus a fifth too high. The moduli are Voigt's averages, an upper bound. Neighbours are counted within 0.4 Å of the sum of their covalent radii but not across four-membered rings, and their means are over the atoms other than hydrogen. The mean bond length averages each kind of bond's median, and leaves out bonds to hydrogen. The formation energy is from the elements' crystals and molecules, whose runs had their own cutoff and k-meshes, with no correction. The electrons' responses are plain r²SCAN's. The spectrum is of independent electrons on a finer mesh, with the empty bands raised by HSE06's shift. The index is at 633 nm, from ε∞ in a finite field, with that spectrum's dispersion. A defect's absorption can pull a cell's index below √ε∞.", "check_against_measurements": {"summary": "Against measurements on deposited films, at their measured densities, this method's mean error, and its root-mean-square error in a change, were: Young's modulus 15% high and 31% (9 cases, and 4 with no value); index 31% high and 76% (10 cases, and 7 with no value); dielectric constant κ 4% low and 23% (13 cases, and 1 with no value). Over amorphous materials of all sorts, they were 1% high and 2% for 50 bond lengths, and 1% high and 13% for 53 coordination numbers. The index did no better than predicting no change. No formation energy or thermal conductivity was compared.", "properties": {"Young's modulus": {"bar": "missed, with an error in a change of 31%, against a bar of 22% and 143% for predicting no change", "least_change_taken_as_resolved": "37%"}, "dielectric constant κ": {"bar": "missed, with an error in a change of 23%, against a bar of 15% and 40% for predicting no change", "least_change_taken_as_resolved": "27%"}, "mean bond length": {"bar": "missed, with an error in a change of 2.7% among films, against a bar of 2% and 22% for predicting no change", "least_change_taken_as_resolved": "4%"}, "mean coordination number": {"bar": "missed, with an error in a change of 13% (15% among films), against a bar of 10% and 69% for predicting no change", "least_change_taken_as_resolved": "17%"}}, "failed": {"refractive index": "an error in a change of 76%, against a bar of 3.5% and 18% for predicting no change"}}, "atoms_in_the_cell": {"C": 72, "H": 31, "N": 9, "Si": 8}, "density_g_per_cm3": 2.591, "youngs_modulus_gpa": 278.067, "mean_coordination": 3.584, "mean_bond_length_angstrom": 1.582, "formation_energy_ev_per_atom": 0.212, "pressure_gpa": 15.951, "bulk_modulus_gpa": 208.988, "shear_modulus_gpa": 108.769, "failures": [], "structure_from_the_learned_potential": {"cubic_cell_side_angstrom": 9.279, "positions_angstrom": {"C": [[4.624, 6.981, 5.908], [8.988, 5.675, 0.638], [0.597, 0.145, 8.457], [8.968, 8.651, 7.835], [4.756, 0.086, 5.604], [0.456, 3.614, 3.607], [3.201, 7.159, 5.736], [5.17, 2.876, 9.086], [2.343, 1.327, 1.635], [8.089, 2.792, 5.219], [6.501, 1.147, 2.507], [6.805, 2.667, 8.935], [8.965, 3.006, 1.229], [7.236, 7.583, 2.32], [6.929, 1.159, 9.206], [9.058, 6.795, 3.798], [8.184, 4.822, 9.149], [7.863, 6.905, 6.003], [6.826, 8.355, 1.301], [6.277, 4.944, 5.943], [0.153, 5.303, 1.903], [4.31, 8.305, 2.899], [7.212, 0.51, 1.311], [1.134, 8.311, 5.129], [5.731, 6.33, 0.237], [8.679, 7.403, 8.276], [2.533, 8.323, 5.667], [6.94, 4.388, 7.178], [5.357, 1.05, 4.69], [7.293, 8.742, 4.289], [6.951, 8.169, 5.632], [5.413, 8.149, 5.751], [8.251, 8.039, 3.324], [4.643, 1.526, 8.756], [0.481, 0.388, 5.252], [6.612, 0.566, 3.909], [3.299, 0.314, 6.154], [1.044, 1.313, 6.246], [1.336, 8.938, 0.238], [4.517, 3.961, 8.253], [7.957, 6.565, 7.447], [0.212, 6.99, 5.249], [3.232, 1.032, 8.594], [5.458, 8.515, 8.647], [3.669, 4.837, 6.118], [8.021, 2.251, 6.639], [0.827, 6.287, 2.805], [0.91, 7.776, 0.837], [0.191, 2.288, 7.002], [5.981, 7.772, 0.346], [1.629, 7.266, 2.005], [0.979, 1.32, 7.778], [7.167, 3.043, 7.541], [0.544, 4.457, 5.925], [9.257, 4.02, 2.312], [0.93, 3.597, 7.034], [1.724, 3.115, 3.689], [4.922, 5.64, 6.082], [7.669, 5.304, 7.915], [7.904, 3.518, 0.284], [2.538, 2.551, 4.682], [7.238, 5.806, 5.293], [9.082, 3.849, 4.912], [2.384, 1.805, 5.925], [9.238, 6.977, 0.205], [2.16, 2.069, 8.308], [5.629, 0.628, 8.735], [3.555, 3.845, 7.169], [2.559, 5.833, 5.533], [1.06, 5.846, 5.94], [2.439, 2.925, 7.131], [2.631, 0.3, 0.568]], "H": [[4.84, 8.068, 7.912], [2.564, 6.787, 1.706], [1.704, 0.902, 2.42], [8.56, 9.0, 6.925], [0.613, 0.904, 4.295], [5.099, 7.822, 3.459], [2.627, 5.647, 4.464], [6.666, 5.823, 0.375], [8.699, 0.287, 5.347], [0.861, 4.146, 7.982], [5.436, 6.2, 8.482], [8.271, 1.989, 4.518], [2.034, 6.808, 8.889], [7.147, 8.931, 6.387], [1.34, 8.267, 4.066], [8.7, 2.079, 1.711], [1.938, 8.117, 2.593], [8.295, 0.524, 1.459], [4.239, 7.776, 1.963], [5.007, 3.069, 0.867], [7.723, 0.77, 8.586], [6.647, 2.227, 2.519], [8.92, 8.781, 2.882], [1.507, 5.682, 3.392], [3.341, 8.826, 0.885], [7.647, 1.232, 6.593], [3.286, 6.749, 7.822], [1.087, 6.136, 6.99], [5.328, 4.605, 7.908], [3.42, 8.137, 3.488], [2.439, 8.685, 7.716]], "N": [[6.725, 6.389, 2.628], [2.472, 4.114, 1.047], [6.719, 4.112, 3.195], [3.227, 0.015, 7.57], [4.133, 4.44, 3.346], [3.597, 1.864, 2.164], [5.285, 2.444, 5.096], [4.762, 5.67, 1.114], [2.754, 6.227, 8.498]], "Si": [[7.767, 5.482, 3.659], [3.051, 3.459, 2.493], [1.509, 2.748, 0.625], [3.524, 5.048, 0.121], [5.492, 5.171, 2.559], [3.997, 3.519, 4.805], [4.714, 0.805, 2.865], [6.527, 3.505, 4.757]]}}, "structure_relaxed_by_dft": {"cubic_cell_side_angstrom": 9.279, "positions_angstrom": {"C": [[4.633, 6.95, 5.944], [8.981, 5.709, 0.646], [0.629, 0.152, 8.394], [8.993, 8.646, 7.794], [4.779, 0.044, 5.572], [0.534, 3.652, 3.624], [3.205, 7.125, 5.765], [5.206, 2.909, 9.094], [2.368, 1.298, 1.65], [8.113, 2.758, 5.176], [6.528, 1.15, 2.504], [6.809, 2.7, 8.929], [8.897, 3.033, 1.301], [7.222, 7.597, 2.331], [6.945, 1.183, 9.189], [9.069, 6.785, 3.802], [8.132, 4.859, 9.202], [7.893, 6.881, 5.995], [6.803, 8.366, 1.314], [6.243, 4.935, 5.927], [0.184, 5.332, 1.912], [4.291, 8.293, 2.907], [7.23, 0.521, 1.296], [1.132, 8.268, 5.146], [5.672, 6.361, 0.275], [8.663, 7.428, 8.279], [2.527, 8.272, 5.695], [6.974, 4.388, 7.148], [5.389, 1.021, 4.676], [7.322, 8.736, 4.29], [6.963, 8.142, 5.628], [5.425, 8.114, 5.745], [8.262, 8.032, 3.319], [4.657, 1.569, 8.755], [0.449, 0.334, 5.23], [6.652, 0.572, 3.917], [3.316, 0.275, 6.083], [1.085, 1.286, 6.169], [1.346, 8.969, 0.203], [4.514, 4.004, 8.297], [7.933, 6.579, 7.459], [0.212, 6.958, 5.252], [3.235, 1.104, 8.569], [5.459, 8.538, 8.627], [3.634, 4.81, 6.104], [8.025, 2.21, 6.591], [0.861, 6.319, 2.806], [0.903, 7.824, 0.83], [0.214, 2.267, 6.925], [5.929, 7.806, 0.361], [1.633, 7.317, 1.997], [1.019, 1.319, 7.696], [7.208, 3.042, 7.513], [0.551, 4.441, 5.903], [9.269, 4.057, 2.332], [0.819, 3.628, 7.089], [1.769, 3.125, 3.7], [4.91, 5.614, 6.104], [7.6, 5.34, 7.949], [7.857, 3.556, 0.347], [2.603, 2.444, 4.668], [7.269, 5.751, 5.319], [9.139, 3.795, 4.909], [2.427, 1.499, 5.634], [9.212, 7.021, 0.219], [2.107, 2.116, 8.326], [5.64, 0.662, 8.701], [3.427, 3.936, 7.279], [2.579, 5.814, 5.515], [1.089, 5.819, 5.911], [2.268, 3.279, 7.452], [2.649, 0.328, 0.534]], "H": [[4.836, 8.09, 7.891], [2.57, 6.847, 1.687], [1.76, 0.832, 2.44], [8.606, 8.967, 6.868], [0.536, 0.826, 4.25], [5.098, 7.807, 3.441], [2.666, 5.653, 4.441], [6.611, 5.861, 0.409], [8.669, 0.24, 5.357], [0.455, 4.125, 8.004], [5.377, 6.216, 8.521], [8.232, 1.94, 4.473], [1.999, 6.837, 8.876], [7.167, 8.876, 6.404], [1.379, 8.2, 4.089], [8.607, 2.125, 1.813], [1.938, 8.17, 2.588], [8.317, 0.522, 1.421], [4.172, 7.778, 1.969], [5.079, 3.099, 0.889], [7.752, 0.811, 8.573], [6.656, 2.237, 2.513], [8.942, 8.769, 2.882], [1.575, 5.738, 3.375], [3.366, 8.837, 0.81], [7.638, 1.195, 6.56], [3.296, 6.769, 7.835], [1.117, 6.09, 6.973], [5.289, 4.629, 7.891], [3.419, 8.154, 3.537], [2.589, 8.649, 7.744]], "N": [[6.711, 6.389, 2.667], [2.462, 4.08, 1.045], [6.724, 4.101, 3.19], [3.259, 0.092, 7.538], [4.154, 4.408, 3.38], [3.625, 1.845, 2.155], [5.336, 2.405, 5.154], [4.722, 5.691, 1.173], [2.769, 6.284, 8.544]], "Si": [[7.79, 5.449, 3.616], [3.096, 3.441, 2.479], [1.45, 2.709, 0.685], [3.508, 5.064, 0.147], [5.484, 5.161, 2.577], [4.034, 3.467, 4.852], [4.738, 0.784, 2.858], [6.537, 3.487, 4.752]]}}, "run_times": ["melt and quenches on learned NEPs in LAMMPS, and an anneal on PET-MAD-S 1.6, 6 runs (120 to 123 atoms): 4,158 to 10,846 s each on 4 vCPUs (AMD EPYC, Intel Xeon).", "r²SCAN+rVV10 relaxation in VASP, 5 runs (120 to 123 atoms): 336 to 578 s each on 16 vCPUs (AMD EPYC, Intel Xeon).", "r²SCAN response to a field in VASP (120 atoms): 1,168 s on 16 vCPUs (AMD EPYC).", "r²SCAN+rVV10 force constants in VASP (120 atoms): 591 s on 16 vCPUs (AMD EPYC).", "r²SCAN+rVV10 elastic constants in VASP, 5 runs (120 to 123 atoms): 512 to 1,004 s each on 16 vCPUs (AMD EPYC, Intel Xeon).", "HSE06 levels in VASP, 3 runs (120 to 122 atoms): 72 to 552 s each on 16 vCPUs (AMD EPYC, Intel Xeon).", "r²SCAN optical spectrum in VASP, 3 runs (120 to 122 atoms): 423 to 512 s each on 16 vCPUs (AMD EPYC, Intel Xeon).", "r²SCAN response to a field in VASP, with no result, 2 runs: 38 to 60 s each on 16 vCPUs (AMD EPYC, Intel Xeon)."]}